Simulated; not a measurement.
{"material": "amorphous SiO₂/largely crystalline HfO₂ with an oxide layer of Bi, at 3.6×10¹⁴ cations/cm²", "family": "thinner and thicker dipole layers between amorphous silica and largely crystalline hafnia", "design": {"dopant": "Bi", "codopant": null, "share": 50, "cations": 4}, "added_cations_1e14_per_cm2": {"Bi": 3.63}, "method": "Learned potentials made this structure. NEP89 quenched the two films, and PET-MAD relaxed them, and then, with every mass set to 25 u, melted the middle of the stack at 5000 K, held it at 3200 K for 4.5 ps, cooled it to 1400 K in 9 ps and then to 100 K, and relaxed it. r²SCAN at 500 eV (PAW, Γ point, dipole correction) then relaxed it for up to 12 steps, towards 0.12 eV/Å. Atoms tagged 0 stayed where the potentials put them, and those tagged 2 moved as one body. The undoped stacks' and crystalline oxides' values were calculated beforehand in the DFT code, with the same PAW files. A threshold shift is the vacuum step of a blank, which is the same stack with a layer of HfO₂, less this stack's. The blank's layer has as many cations as this one. What HSE06 adds to the blank is taken from a blank with eight. No cell was tested for whether bonds still join the silica to the hafnia.", "check_against_measurements": "At this dose the method failed its check. With La, Al and Y, mean shifts from the blank were 0.165 V off, where predicting no shift gives 0.166, though the three came out in the measured order. From the stack with no layer, which wasn't the check's zero, they were 0.05 V off. The measured values were interpolated or scaled from other doses, and the other elements and quantities are unchecked at this one. No measured shift was compared for Bi.", "limits": "There is no silicon channel, gate metal or fixed charge, and the layer was put at the interface by hand. The potentials have no explicit long-range electrostatics. PET-MAD's energies favour large dipoles more than r²SCAN's do, so it probably exaggerates differences between layers. The slab's free faces can set its gap. The melt's height is fixed by an assumed volume for each oxide, which the added thickness mostly repeats.", "note": "This is one small glass. Its step scatters from glass to glass by 0.6 to 1.2 V, depending on the layer, so only the mean of many is a prediction. A state's shares are as the DFT code divides it among the atoms, and another division would give other shares.", "zero_of_the_shifts": "The blank only adds HfO₂ to HfO₂, which should shift nothing, yet its vacuum step lies 0.21 ± 0.05 V from that of the stack with no layer, for an unknown cause. So the zero of these shifts is unsure by about that much, and those from the blank were mostly more negative than the measured ones.", "threshold_shift_of_all_cells_V": {"mean": -0.483, "standard_error": 0.069, "cells": 128, "mean_from_the_stack_with_no_layer": -0.269}, "r2SCAN": {"vacuum_step_hafnia_less_silica_eV": -1.363, "slab_gap_eV": 3.452, "highest_filled_state_shares": {"O": 0.81, "Si": 0.02, "Hf": 0.03, "Bi": 0.14}, "lowest_empty_state_shares": {"O": 0.43, "Si": 0.01, "Hf": 0.05, "Bi": 0.51}, "threshold_shift_V": -0.475, "largest_force_left_eV_per_angstrom": 0.211, "dopants": {"Bi": {"effective_coordination_number": 3.62, "oxygen_bond_angstrom": 2.204, "share_of_its_oxygens_on_Si": 0.31, "share_of_its_oxygens_on_Hf": 0.69}}, "Si_O_Si_bridges": 45, "oxygens_on_one_Si": 6, "O_O_bonds": 0}, "structure_from_the_learned_potentials": {"cell_angstrom": [10.5, 10.5, 28.0], "elements": "O Si Si O O Si Si O O Si O O O O O O Si Si O O O O O Si O O O O O Si O O Si Si Si O O O O O Si O Si O O Si O Si O O O O O O Si Si Si O Si O Si O O O O O Si Si Si O O O O O O O Hf O O Hf Hf O Hf O Hf O O Hf O O O Hf O O Hf O Hf O O Hf O O O O Hf O O O Hf Hf O O O Hf O Hf O Hf O O O Hf O Hf O Hf O O O Hf O O Hf O O Hf O Hf O O O Hf O O Bi O Bi O Bi O O O Bi O", "tags": "0111011010010010000011001111000001011000110100110100011000110100110110001221211212112121121222211112112222122112222121112112211212111221221121221111111111", "positions_angstrom": [[3.617, 1.126, 7.294], [0.74, 1.18, 13.294], [8.379, 1.29, 11.916], [8.538, 1.047, 10.317], [2.63, 7.328, 5.467], [8.618, 6.153, 9.891], [1.981, 0.594, 10.6], [6.095, 4.151, 5.704], [7.855, 10.117, 15.335], [1.507, 3.139, 6.09], [9.418, 0.23, 5.921], [1.33, 8.233, 9.458], [2.141, 4.634, 5.851], [0.182, 6.115, 5.913], [6.128, 3.262, 10.157], [10.441, 2.784, 5.758], [6.279, 2.517, 5.894], [1.749, 6.162, 6.243], [7.219, 9.412, 6.772], [8.988, 1.961, 7.844], [2.871, 9.7, 10.93], [9.8, 1.431, 12.626], [2.459, 2.173, 5.193], [8.832, 9.543, 6.874], [9.099, 8.192, 17.478], [4.723, 7.732, 11.16], [9.812, 6.831, 10.853], [2.064, 7.205, 11.535], [9.32, 8.074, 6.477], [2.61, 7.685, 8.563], [4.846, 8.746, 6.234], [6.202, 2.205, 7.493], [6.778, 5.261, 6.695], [7.551, 9.583, 13.859], [9.443, 6.507, 6.849], [0.575, 0.748, 9.709], [7.706, 2.738, 12.109], [1.699, 2.822, 7.685], [9.465, 6.393, 8.48], [7.808, 2.2, 5.442], [10.434, 8.858, 13.39], [6.989, 6.629, 10.063], [3.26, 8.761, 6.01], [0.251, 9.04, 11.771], [5.09, 1.649, 5.178], [9.194, 1.832, 6.219], [2.971, 1.568, 9.767], [3.305, 8.349, 11.779], [9.324, 9.931, 8.372], [8.467, 4.606, 10.358], [3.969, 6.852, 8.876], [2.619, 8.9, 7.488], [6.53, 4.688, 8.194], [0.6, 7.556, 14.032], [7.187, 3.979, 11.202], [3.077, 2.262, 8.321], [6.088, 8.315, 7.14], [6.265, 6.781, 6.65], [0.647, 7.785, 10.83], [0.608, 10.212, 14.033], [3.602, 1.123, 5.663], [1.798, 1.209, 12.076], [8.343, 5.433, 6.35], [1.749, 6.509, 7.851], [7.458, 0.223, 12.684], [8.841, 8.681, 13.467], [5.746, 3.326, 8.571], [9.546, 0.877, 9.062], [5.437, 7.264, 9.785], [5.972, 8.356, 8.773], [3.092, 10.142, 5.16], [4.138, 3.494, 8.421], [6.532, 1.05, 17.222], [0.248, 7.955, 20.816], [0.296, 9.706, 22.771], [1.06, 9.744, 19.012], [1.662, 9.704, 21.296], [1.474, 2.768, 19.216], [7.483, 6.235, 15.375], [6.911, 2.698, 21.315], [0.182, 7.826, 18.668], [5.5, 0.953, 20.826], [0.164, 1.106, 18.708], [9.267, 4.573, 17.043], [9.503, 4.449, 22.407], [4.039, 7.774, 16.408], [8.355, 9.702, 22.836], [0.014, 4.542, 18.717], [1.482, 7.728, 17.157], [8.022, 4.448, 21.028], [8.771, 2.393, 15.738], [6.911, 6.199, 21.314], [3.098, 9.703, 22.831], [8.357, 6.202, 22.836], [1.662, 2.704, 21.294], [6.565, 9.695, 19.145], [5.28, 7.914, 18.683], [6.728, 5.012, 12.366], [4.141, 2.702, 19.072], [6.914, 9.7, 21.31], [6.573, 7.918, 17.178], [6.656, 6.18, 19.13], [5.541, 2.698, 22.787], [5.495, 4.447, 20.828], [1.661, 6.205, 21.296], [2.777, 7.955, 21.012], [9.42, 2.803, 18.906], [8.025, 7.95, 21.023], [9.501, 7.951, 22.406], [5.3, 4.43, 18.689], [6.748, 4.335, 17.279], [5.497, 7.944, 20.828], [8.356, 2.698, 22.84], [9.503, 0.951, 22.405], [5.542, 6.196, 22.787], [5.186, 0.924, 18.681], [0.246, 4.453, 20.815], [7.894, 2.608, 17.567], [8.971, 0.514, 17.979], [1.45, 6.109, 19.098], [0.298, 2.704, 22.772], [0.011, 3.246, 15.712], [1.328, 4.355, 17.056], [4.244, 4.452, 22.409], [5.54, 9.7, 22.777], [2.709, 6.062, 17.101], [9.389, 6.2, 18.948], [2.779, 0.952, 21.01], [6.618, 2.668, 19.231], [4.244, 7.951, 22.409], [4.133, 6.251, 18.645], [4.03, 9.528, 18.523], [2.759, 2.747, 17.59], [2.775, 4.456, 21.012], [0.297, 6.202, 22.773], [7.685, 9.702, 17.223], [0.25, 0.958, 20.814], [4.246, 0.951, 22.407], [3.772, 1.117, 17.108], [0.992, 1.704, 16.955], [8.028, 0.95, 21.02], [7.917, 6.235, 17.401], [3.099, 2.703, 22.823], [3.098, 6.205, 22.828], [2.742, 9.557, 16.767], [6.152, 8.811, 13.869], [7.748, 4.479, 14.314], [1.128, 2.353, 14.305], [1.3, 5.686, 13.515], [9.989, 4.675, 14.32], [3.932, 4.314, 17.1], [3.503, 8.391, 13.362], [4.991, 7.233, 14.475], [2.618, 5.796, 15.092]]}, "structure_after_r2SCAN": {"cell_angstrom": [10.5, 10.5, 28.0], "elements": "O Si Si O O Si Si O O Si O O O O O O Si Si O O O O O Si O O O O O Si O O Si Si Si O O O O O Si O Si O O Si O Si O O O O O O Si Si Si O Si O Si O O O O O Si Si Si O O O O O O O Hf O O Hf Hf O Hf O Hf O O Hf O O O Hf O O Hf O Hf O O Hf O O O O Hf O O O Hf Hf O O O Hf O Hf O Hf O O O Hf O Hf O Hf O O O Hf O O Hf O O Hf O Hf O O O Hf O O Bi O Bi O Bi O O O Bi O", "tags": "0111011010010010000011001111000001011000110100110100011000110100110110001221211212112121121222211112112222122112222121112112211212111221221121221111111111", "positions_angstrom": [[3.617, 1.126, 7.294], [0.589, 1.216, 13.283], [8.229, 1.268, 11.862], [8.453, 1.068, 10.27], [2.63, 7.328, 5.467], [8.598, 6.19, 9.891], [1.912, 0.662, 10.627], [6.095, 4.151, 5.704], [7.187, 10.156, 15.194], [1.507, 3.139, 6.09], [9.418, 0.23, 5.921], [1.36, 8.226, 9.49], [2.141, 4.634, 5.851], [0.182, 6.115, 5.913], [6.143, 3.204, 10.134], [10.441, 2.784, 5.758], [6.279, 2.517, 5.894], [1.749, 6.162, 6.243], [7.219, 9.412, 6.772], [8.988, 1.961, 7.844], [2.775, 9.784, 10.996], [9.621, 1.214, 12.635], [2.459, 2.173, 5.193], [8.832, 9.543, 6.874], [8.363, 8.222, 17.446], [4.63, 7.825, 11.136], [9.798, 6.859, 10.856], [2.006, 7.27, 11.639], [9.32, 8.074, 6.477], [2.61, 7.685, 8.563], [4.846, 8.746, 6.234], [6.202, 2.205, 7.493], [6.778, 5.261, 6.695], [7.283, 9.601, 13.693], [9.443, 6.507, 6.849], [0.52, 0.792, 9.724], [7.725, 2.784, 12.1], [1.699, 2.822, 7.685], [9.465, 6.393, 8.48], [7.808, 2.2, 5.442], [10.332, 8.964, 13.355], [6.969, 6.663, 10.087], [3.26, 8.761, 6.01], [0.154, 9.1, 11.737], [5.09, 1.649, 5.178], [9.194, 1.832, 6.219], [2.929, 1.6, 9.779], [3.248, 8.438, 11.844], [9.324, 9.931, 8.372], [8.451, 4.636, 10.35], [3.969, 6.852, 8.876], [2.619, 8.9, 7.488], [6.53, 4.688, 8.194], [0.357, 7.591, 13.967], [7.167, 3.981, 11.151], [3.077, 2.262, 8.321], [6.088, 8.315, 7.14], [6.265, 6.781, 6.65], [0.632, 7.826, 10.857], [0.626, 10.244, 14.036], [3.602, 1.123, 5.663], [1.659, 1.335, 12.078], [8.343, 5.433, 6.35], [1.749, 6.509, 7.851], [7.172, 0.243, 12.515], [8.752, 8.96, 13.511], [5.746, 3.326, 8.571], [9.508, 0.885, 9.061], [5.404, 7.306, 9.812], [5.972, 8.356, 8.773], [3.092, 10.142, 5.16], [4.138, 3.494, 8.421], [5.887, 1.099, 17.103], [-0.404, 7.989, 20.7], [-0.355, 9.74, 22.655], [0.438, 9.767, 18.854], [1.011, 9.739, 21.18], [0.834, 2.798, 19.098], [7.011, 6.271, 15.261], [6.26, 2.732, 21.199], [-0.501, 7.837, 18.557], [4.848, 0.987, 20.71], [-0.495, 1.149, 18.602], [8.629, 4.572, 16.941], [8.852, 4.483, 22.291], [3.324, 7.853, 16.628], [7.704, 9.736, 22.72], [-0.606, 4.56, 18.606], [0.695, 7.683, 16.995], [7.371, 4.482, 20.912], [8.214, 2.405, 15.629], [6.26, 6.233, 21.198], [2.446, 9.737, 22.714], [7.706, 6.236, 22.72], [1.011, 2.738, 21.177], [5.931, 9.692, 18.98], [4.573, 7.962, 18.517], [6.56, 5.008, 12.236], [3.502, 2.735, 18.974], [6.263, 9.734, 21.194], [5.844, 7.976, 16.877], [6.017, 6.286, 18.972], [4.89, 2.732, 22.671], [4.844, 4.482, 20.712], [1.01, 6.239, 21.18], [2.126, 7.989, 20.896], [8.777, 2.831, 18.807], [7.374, 7.984, 20.907], [8.85, 7.985, 22.29], [4.665, 4.473, 18.583], [6.114, 4.389, 17.164], [4.846, 7.978, 20.712], [7.704, 2.732, 22.724], [8.852, 0.986, 22.289], [4.89, 6.231, 22.671], [4.544, 0.961, 18.578], [-0.406, 4.488, 20.699], [7.269, 2.654, 17.445], [8.336, 0.555, 17.83], [0.802, 6.145, 18.998], [-0.353, 2.738, 22.656], [-0.543, 3.25, 15.605], [0.696, 4.368, 16.949], [3.593, 4.486, 22.292], [4.889, 9.735, 22.661], [2.09, 6.143, 17.047], [8.75, 6.201, 18.84], [2.128, 0.986, 20.894], [5.991, 2.706, 19.108], [3.593, 7.985, 22.292], [3.49, 6.251, 18.64], [3.366, 9.636, 18.581], [2.148, 2.789, 17.483], [2.124, 4.491, 20.896], [-0.354, 6.236, 22.657], [7.025, 9.768, 17.092], [-0.401, 0.992, 20.698], [3.594, 0.985, 22.291], [3.131, 1.135, 17.01], [0.372, 1.702, 16.863], [7.377, 0.985, 20.904], [7.315, 6.259, 17.309], [2.447, 2.738, 22.707], [2.447, 6.239, 22.712], [1.995, 9.624, 16.838], [6.126, 8.506, 13.512], [7.267, 4.468, 14.236], [0.769, 2.456, 14.28], [0.901, 5.678, 13.457], [9.479, 4.682, 14.227], [3.308, 4.36, 17.027], [3.422, 8.562, 13.415], [4.84, 7.401, 14.673], [2.136, 5.791, 15.066]]}, "run_times": ["melt and quench of 2 cells with the learned potential PET-MAD, 64 runs (154 atoms): 1,754 to 5,091 s each on 4 vCPUs (AMD EPYC, Intel Xeon).", "r²SCAN relaxation, 128 runs (154 atoms): 95 to 1,143 s each on 16 vCPUs (AMD EPYC, Intel Xeon).", "HSE06 single point, 4 runs (154 atoms): 344 to 1,081 s each on 16 vCPUs (AMD EPYC, Intel Xeon)."]}